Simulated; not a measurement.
{"formula": "Mg4Pt2InGe", "space_group": "P-6m2", "property": "relaxed structure and formation energy", "method": {"name": "r²SCAN", "program": "our DFT code", "known_error": "On alloys and other crystals with few anions or none in our tests, it missed measured formation enthalpies by 0.05 eV per atom and volumes by 1.5% on average. Its competing phases and elements may have used any of our builds. Put on one zero, their energies agreed within 0.13 meV per atom in nine of ten, but about one magnetic run in fifty ended in another state."}, "notes": ["A learned potential took the relaxation's first steps, and DFT finished it. No distortion of lower symmetry was looked for, except any that an order of spins or orbitals brings, so the crystal may be unstable against one.", "The values with spin–orbit coupling rest on a further run, with no atom moved. All the others leave it out. In our tests on six compounds, our DFT code and VASP differed by 0.01 eV per atom on average in the coupling's effect on the formation energy.", "The hull is built from a list of measured and predicted phases of these elements, in the same method. Most of those were relaxed by a learned potential and then loosely by DFT, which in a few left the potential's cell as it was.", "In our tests the cohesive energies of 22 transition metals missed by 0.4 eV per atom on average, and a compound carries its elements' errors in proportion.", "The states at the Fermi level are averaged over about 0.1 eV.", "A label such as Mg1 counts that element's sites, in the structure's order.", "Our list of phases has no other structure of this formula, so none was compared."], "values": {"formation_energy_eV_per_atom": -0.598, "energy_above_hull_meV_per_atom": 31, "cohesive_energy_eV_per_atom": 3.66, "band_gap_eV": 0.0, "states_at_fermi_level_per_eV_per_atom": 0.16, "unenhanced_sommerfeld_coefficient_mJ_per_K2_per_mol_of_atoms": 0.38, "density_g_per_cm3": 7.5, "volume_Å3_per_atom": 18.67, "magnetic_order": "none", "formation_energy_with_spin_orbit_eV_per_atom": -0.588, "band_gap_with_spin_orbit_eV": 0.0, "states_at_fermi_level_with_spin_orbit_per_eV_per_atom": 0.16, "dimensions_of_bonding": 3, "is_polar": false, "nearest_neighbours_Å": {"Pt–Ge": 2.6, "Pt–In": 2.6, "Mg–Pt": 2.8}, "neighbours": {"Mg1": "4 Pt (1 at 2.80 and 3 at 2.98 Å), 4 Mg (1 at 2.90 and 3 at 2.93 Å) and 3 Ge at 2.98 Å", "Mg2": "4 Pt (1 at 2.81 and 3 at 2.97 Å), 4 Mg (1 at 2.89 and 3 at 2.93 Å) and 3 In at 2.97 Å", "Pt1": "3 In at 2.60 Å and 8 Mg (2 at 2.80 and 6 at 2.97 Å)", "Pt2": "3 Ge at 2.60 Å and 8 Mg (2 at 2.81 and 6 at 2.98 Å)", "In": "3 Pt at 2.60 Å and 6 Mg at 2.97 Å", "Ge": "3 Pt at 2.60 Å and 6 Mg at 2.98 Å"}, "lowest_mixture_of_other_formulas": [{"formula": "Mg7Pt4In5", "space_group": "P-6m2", "share_of_atoms": 0.4, "formation_energy_eV_per_atom": -0.631, "structure_is_from": "our own calculations"}, {"formula": "Mg3Pt2Ge2", "space_group": "Pbcm", "share_of_atoms": 0.263, "formation_energy_eV_per_atom": -0.648, "structure_is_by_analogy": true}, {"formula": "Mg3Pt2", "space_group": "C2/c", "share_of_atoms": 0.188, "formation_energy_eV_per_atom": -0.82, "structure_is_from": "our own calculations"}, {"formula": "Mg2Ge", "space_group": "Fm-3m", "share_of_atoms": 0.15, "formation_energy_eV_per_atom": -0.351, "structure_is_from": "the Materials Project"}], "energy_above_that_mixture_meV_per_atom": 31}, "structure": {"cell": {"a": 4.503, "c": 8.505}, "sites": [["Mg", "2g", 0, 0, 0.3298], ["Mg", "2h", "1/3", "2/3", 0.1697], ["Pt", "1a", 0, 0, 0], ["Pt", "1d", "1/3", "2/3", 0.5], ["In", "1e", "2/3", "1/3", 0], ["Ge", "1f", "2/3", "1/3", 0.5]], "relaxed_in": "r²SCAN", "before_relaxation": {"source": "a calculated one from the Open Quantum Materials Database", "space_group": "P-6m2", "cell": {"a": 4.545, "c": 8.528}, "sites": [["Mg", "2g", 0, 0, 0.3288], ["Mg", "2h", "1/3", "2/3", 0.1707], ["Pt", "1a", 0, 0, 0], ["Pt", "1d", "1/3", "2/3", 0.5], ["In", "1e", "2/3", "1/3", 0], ["Ge", "1f", "2/3", "1/3", 0.5]]}}, "notes_on_the_results": {"notes": ["The formation energy is relative to hcp Mg, fcc Pt, tetragonal In and diamond Ge.", "No moments survive from a start with parallel spins."]}, "run_times": {"relaxation_and_ground_state": ["The learned potential PET-MAD, first guess at the structure, which DFT may not use (8 atoms): 12 s on 4 vCPUs (AMD EPYC).", "Our DFT code, r²SCAN single point, 4 runs (8 atoms): from 10 s (256 k-points, light settings) to 16 s (256 k-points, spin-polarised, light settings) on 4 vCPUs (AMD EPYC), summing to 51 s.", "Our DFT code, r²SCAN relaxation (8 atoms, 320 k-points, 6 steps): 18 s on 4 vCPUs (AMD EPYC).", "Our DFT code, r²SCAN relaxation (8 atoms, 726 k-points, 4 steps): 10 s on 16 vCPUs (AMD EPYC).", "Our DFT code, r²SCAN single point with band energies (8 atoms, 405 k-points, bands at 147 k-points): 32 s on 4 vCPUs (AMD EPYC).", "Our DFT code, r²SCAN single point with density of states (8 atoms, 196 k-points, 1,568-point k-mesh for the density of states): 21 s on 4 vCPUs (AMD EPYC).", "Our DFT code, r²SCAN+SOC single point with density of states (8 atoms, 196 k-points, 1,568-point k-mesh for the density of states): 22 s on 16 vCPUs (AMD EPYC).", "Together these used 17 vCPU-minutes."]}}